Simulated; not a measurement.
{"formula": "Bi3SbS6", "space_group": "Cmc2_1", "property": "effective masses", "method": {"name": "r²SCAN+rVV10 without spin–orbit coupling or phonons, as the bare bands' conductivity masses, averaged over each edge's carriers at 300 K", "program": "The DFT code and BoltzTraP2 26.3.1", "known_error": "Without spin–orbit coupling, masses in compounds of Tl, Pb, Bi, Po or At can be far off, and in our tests on two lead chalcogenides were about four times the measured ones or more."}, "notes": ["A carrier's mass is the harmonic mean over directions.", "The distance to the next band is the least at one k-point, among the states within 0.1 eV of the edge.", "Spin–orbit coupling on its heavy atoms can change the masses markedly.", "Coordinates of k are in the reciprocal axes of the conventional cell.", "The remaining notes are on the crystal's structure and ground state.", "Without spin–orbit coupling, the gap in r²SCAN+rVV10 of a compound of Pb, Bi or Po can be far wider than the real one, as it is in PbTe and Bi₂Te₃.", "With spin–orbit coupling a gap in r²SCAN+rVV10 is usually too narrow, so it needn't be nearer the real one than the gap without."], "values": {"electron_mass_mₑ": 0.73, "electron_masses_by_direction_mₑ": {"along c": 0.54, "along a": 0.65, "along b": 1.4}, "electron_density_of_states_mass_mₑ": 2.0, "effective_density_of_conduction_states_at_300_K_per_cm3": 7.2e+19, "conduction_bottom_at": "near k = (0.65, 0, 0.42)", "distance_to_the_next_conduction_band_eV": 0.0, "hole_mass_mₑ": 1.3, "hole_masses_by_direction_mₑ": {"along b": 0.7, "along c": 1.9, "along a": 3.0}, "hole_density_of_states_mass_mₑ": 2.4, "effective_density_of_valence_states_at_300_K_per_cm3": 9.1e+19, "valence_top_at": "zone-boundary point k = (0.5, 0.5, 0)", "distance_to_the_next_valence_band_eV": 0.33}, "structure": {"cell": {"a": 10.913, "b": 13.848, "c": 6.943}, "sites": [["Bi", "4a", 0, 0.1066, 0], ["Bi", "8b", 0.1926, 0.39, 0.0268], ["Sb", "4a", 0, 0.3297, 0.5851], ["S", "4a", 0, 0.2652, 0.2098], ["S", "4a", 0, 0.476, 0.8389], ["S", "8b", 0.1613, 0.2376, 0.7574], ["S", "8b", 0.1724, 0.0297, 0.2379]], "relaxed_in": "r²SCAN+rVV10", "starting_structure": "a calculated one from the Alexandria database"}, "ground_state": {"method": "r²SCAN+rVV10", "program": "dft", "energy_above_hull_meV_per_atom": 92, "magnetic_order": "none"}, "notes_on_the_results": {"notes": ["The remaining notes are on the crystal's structure and ground state.", "Another structure of this formula, one from Alexandria in space group P2_1/m, lies 60 meV per atom below the crystal."]}, "run_times": {"this_property": ["r²SCAN+rVV10 single point with band energies, 6 runs (20 atoms, 24 k-points): from 15 s (bands at 24 k-points) to 80 s (bands at 320 k-points) on 16 vCPUs (AMD EPYC), summing to 5.5 min.", "r²SCAN+rVV10 single point with band energies (20 atoms, 24 k-points, bands at 1 k-point): 21 s on 4 vCPUs (AMD EPYC).", "BoltzTraP2, band interpolation and Boltzmann transport (20 atoms, 7 bands, 637 irreducible k-points): 9 s on 4 vCPUs (Intel Xeon).", "Together these used 90 vCPU-minutes."]}}